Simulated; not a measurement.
{"formula": "BiGa3(BO3)4", "space_group": "R32", "property": "Seebeck coefficient against doping and temperature", "of": {"carriers": "holes"}, "method": {"name": "Boltzmann equation at a constant relaxation time, on HSE06's bands with spin–orbit coupling, as our own script fitted them to its levels and r²SCAN's", "program": "The DFT code and BoltzTraP2 26.3.1", "known_error": "In our only tests with gaps over 1 eV in r²SCAN, on three oxides and TiCoSb, whose gaps reach 2.2 eV, it fell short of all 14 measured coefficients, typically by a third."}, "notes": ["BoltzTraP2 interpolated the bands from 143 k-points that symmetry leaves distinct, and misses further points near the edges by about 2 meV.", "Each mass is that of one parabolic band with as many holes and the same conductivity or Seebeck coefficient.", "The values without an axis are for grains of all orientations side by side.", "While one sign of carrier conducts, the coefficient depends on how the relaxation time changes with energy, and not on its length. The second set of values has scattering in proportion to the density of states, which in doped crystals missed measurements by more, nearly always falling short, and sometimes had the wrong sign.", "The highest power factor is sought among the dopings of 10¹⁷ to 10²¹ per cm³ that give the coefficient the carriers' own sign, and leave the Fermi level within 0.5 eV of the gap.", "Doping only moves the Fermi level in the static crystal's bands, which is crude at 10²¹ per cm³. Phonon drag and polarons are left out, and whether the crystal can be so doped or so heated isn't calculated.", "The remaining notes are on the crystal's structure and ground state.", "With spin–orbit coupling a gap in r²SCAN is usually too narrow, so it needn't be nearer the real one than the gap without."], "structure": {"cell": {"a": 9.512, "c": 7.479}, "sites": [["Bi", "3a", 0, 0, 0], ["Ga", "9d", 0.5529, 0, 0], ["B", "3b", 0, 0, 0.5], ["B", "9e", 0.4455, 0, 0.5], ["O", "9e", 0.5905, 0, 0.5], ["O", "9e", 0.8545, 0, 0.5], ["O", "18f", 0.0285, 0.2165, 0.1867]], "relaxed_in": "r²SCAN", "starting_structure": "a calculated one from the Alexandria database"}, "values": {"net_doping_per_cm3": [1e+18, 1e+19, 1e+20, 1e+21], "seebeck_coefficient_microvolt_per_K": {"300 K": [621, 424, 233, 84], "600 K": [714, 516, 320, 138], "900 K": [759, 560, 363, 171]}, "seebeck_coefficient_with_scattering_by_density_of_states_microvolt_per_K": {"300 K": [556, 359, 172, 39], "600 K": [655, 458, 263, 102], "900 K": [729, 531, 336, 168]}, "seebeck_coefficient_by_axis_microvolt_per_K": {"a": {"300 K": [626, 428, 237, 85], "600 K": [717, 519, 322, 139], "900 K": [761, 562, 365, 173]}, "c": {"300 K": [610, 412, 221, 81], "600 K": [705, 507, 311, 133], "900 K": [753, 554, 357, 167]}}, "conductivity_over_relaxation_time_1e18_per_ohm_m_s": {"300 K": [0.016, 0.16, 1.5, 12], "600 K": [0.013, 0.13, 1.2, 11], "900 K": [0.011, 0.11, 1.1, 9.5]}, "conductivity_over_relaxation_time_by_axis_1e18_per_ohm_m_s": {"a": {"300 K": [0.017, 0.17, 1.6, 14], "600 K": [0.014, 0.14, 1.4, 12], "900 K": [0.012, 0.12, 1.2, 11]}, "c": {"300 K": [0.013, 0.13, 1.3, 9.2], "600 K": [0.0099, 0.099, 0.97, 8.1], "900 K": [0.0081, 0.081, 0.8, 7.0]}}, "fermi_level_below_the_valence_band_top_eV": {"300 K": [-0.12, -0.06, 0.0, 0.11], "600 K": [-0.31, -0.19, -0.06, 0.09], "900 K": [-0.51, -0.33, -0.15, 0.05]}, "conductivity_mass_in_electron_masses": {"300 K": [1.8, 1.8, 1.9, 2.3], "600 K": [2.2, 2.2, 2.3, 2.6], "900 K": [2.6, 2.6, 2.7, 3.0]}, "seebeck_mass_in_electron_masses": {"300 K": [2.7, 2.7, 2.7, 2.9], "600 K": [2.8, 2.8, 2.8, 2.7], "900 K": [2.6, 2.6, 2.6, 2.5]}, "highest_power_factor_over_relaxation_time_1e10_W_per_m_K2_s": {"300 K": 10, "600 K": 21, "900 K": 28}, "doping_at_that_power_factor_per_cm3": {"300 K": 4e+20, "600 K": 7e+20, "900 K": 9e+20}, "seebeck_coefficient_at_that_power_factor_microvolt_per_K": {"300 K": 139, "600 K": 166, "900 K": 178}, "gap_of_these_bands_eV": 4.37}, "ground_state": {"method": "r²SCAN", "program": "dft", "energy_above_hull_meV_per_atom": 8, "magnetic_order": "none"}, "notes_on_the_results": {"notes": ["The bands are r²SCAN's, corrected by a fit to HSE06's own levels at 36 k-points. Near the edges the fit misses a point that is left out of it by about 5 meV, on average.", "The bands have a gap of 4.37 eV, against a gap of 3.55 eV in r²SCAN with spin–orbit coupling.", "Within 0.3 eV of their top, the valence bands have maxima at a point near k = (0, 0.99, 0.01) (2 valleys). Here k is in the reciprocal axes of the conventional cell. Valleys with a barrier of under 15 meV between them count as one.", "The remaining notes are on the crystal's structure and ground state.", "Without spin–orbit coupling, a wide gap in r²SCAN of an oxide of Bi is typically within about 10% of the measured edge of absorption."]}, "run_times": {"this_property": ["r²SCAN+SOC single point with band energies, 4 runs (20 atoms, 54 k-points): from 9 s (bands at 6 k-points) to 34 s (bands at 71 k-points) on 16 vCPUs (AMD EPYC), summing to 95 s.", "Gaussian-process model of a hybrid's correction to the bands, 3 runs: 2 s each on 4 vCPUs, summing to 6 s.", "HSE06+SOC single point with band energies, 3 runs (20 atoms, 3×3×3 k-mesh, light settings): from 2.3 min (bands at 9 k-points) to 4.0 min (bands at 12 k-points) on 16 vCPUs (AMD EPYC), summing to 9.4 min.", "BoltzTraP2, band interpolation and Boltzmann transport (20 atoms, 10 bands, 143 irreducible k-points): 4 s on 4 vCPUs (AMD EPYC).", "BoltzTraP2, band interpolation and search for valleys (20 atoms, 10 bands, 143 irreducible k-points): 2 s on 4 vCPUs (Intel Xeon).", "Together these used 2.9 vCPU-hours."]}}